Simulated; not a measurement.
{"formula": "Sr6Mn5O15", "space_group": "R32", "property": "piezoelectric response", "method": {"name": "r²SCAN+U (U = 1.7 eV on Mn), from the Berry phases and stresses of strained cells, the Born charges and the vibrations at Γ, at 0 K, with those charges from Berry phases, and with the electronic permittivity in HSE06, in its magnetic order", "program": "dft", "known_error": "In our tests of r²SCAN on three crystals like wurtzite, d₃₃ was 2 to 20% from the measured one, and a soft crystal's coefficients, or those whose electrons' and atoms' parts largely cancel, can be much further off; none of those tests was on a magnet."}, "notes": ["Perturbation theory here doesn't take r²SCAN with spin, so the electronic permittivity, on which k² and g rest in part, is HSE06's. In our tests HSE06's electronic permittivity was 5% below the measured one in MnO, and 7 to 25% below PBEsol+U's in four oxides.", "The coefficients are the independent ones of one domain, in Voigt's notation, with x along a and y in the plane of a and b. e is for a held strain, and d for a free crystal. Both change sign in the inverted crystal.", "The remaining notes are on the crystal's structure and ground state.", "In our tests on oxides, the gap in r²SCAN with a U missed measured ones by 0.5 eV on average, and was about as often too wide as too narrow.", "r²SCAN+U can choose the wrong magnetic order, or give one to a crystal that really has none."], "values": {"largest_longitudinal_e_C_per_m2": 0.18, "largest_longitudinal_d_pC_per_N": 1.6, "largest_shear_d_pC_per_N": 3.4, "size_of_hydrostatic_d_pC_per_N": 0.0, "largest_longitudinal_g_mV_m_per_N": 12.1, "largest_thickness_coupling_k2_percent": 0.1, "largest_shear_thickness_coupling_k2_percent": 0.4, "largest_clamped_film_e31f_C_per_m2": 0.26, "largest_harvesting_figure_GPa": 0.52, "e_C_per_m2": {"e11": -0.18, "e14": -0.06}, "d_pC_per_N": {"d11": -1.6, "d14": -1.9}, "elastic_constants_GPa": {"C11": 186, "C12": 68.8, "C13": 53.8, "C33": 286, "C44": 37.6, "C14": -4.5}}, "structure": {"cell": {"a": 9.561, "c": 12.683}, "sites": [["Sr", "9d", 0.3546, 0, 0], ["Sr", "9e", 0.6679, 0, 0.5], ["Mn", "3a", 0, 0, 0], ["Mn", "6c", 0, 0, 0.2057], ["Mn", "6c", 0, 0, 0.4037], ["O", "9e", 0.1523, 0, 0.5], ["O", "18f", 0.0116, 0.1635, 0.1246], ["O", "18f", 0.0095, 0.8484, 0.6868]], "relaxed_in": "r²SCAN+U (U = 1.7 eV on Mn)", "starting_structure": "a guess, made by putting other elements into another crystal's structure, and relaxing or resizing it with learned potentials"}, "ground_state": {"method": "r²SCAN+U", "program": "dft", "energy_above_hull_meV_per_atom": 17, "magnetic_order": "antiferromagnetic"}, "notes_on_the_results": {"notes": ["The longitudinal e is largest in size along a, at −0.18 C/m². Of that, −0.08 comes from the electrons with the atoms held, and −0.10 from the atoms' shifts, to which the vibration at 556 cm⁻¹ (96% O, by kinetic energy) gives −0.12.", "A plate's most nearly longitudinal thickness vibration has a coupling k² of up to 0.1%, with the plate's normal along a. Along it, the static permittivity with the cell held is 14.6, and the stiffness against stretching is 186 GPa. A shear thickness vibration's k² is up to 0.4%, with the normal along (x, y, z) = (0.00, 0.98, 0.19). Its motion is along (x, y, z) = (1.00, 0.00, 0.00), with an e of 0.18 C/m² in size and a stiffness at zero field of 56.1 GPa. The static permittivity along that normal is 14.8.", "In a film that its substrate holds in the plane, the transverse coefficient e₃₁,f, which is the charge on its faces for a stretch in the plane, is up to 0.26 C/m² in size, with the film's normal along a. With that normal, e₃₁,f is +0.26 C/m² for a stretch along (x, y, z) = (0.00, 0.96, −0.29), against +0.03 for one across that. Of the +0.26, +0.10 comes from the electrons with the atoms held, and +0.16 from the atoms' shifts, which follow the vibration at 556 cm⁻¹ (96% O, by kinetic energy). The harvesting figure e₃₁,f²/ε is up to 0.52 GPa, with the normal along a, where the film's relative permittivity is 14.6.", "In size, the largest longitudinal d is 1.6 pC/N, along a. The largest voltage coefficient g of a plate with electrodes on its faces, which is d over the free crystal's permittivity, both along its normal, is 12.1 mV m/N, along a. The largest shear coefficient of any cut is 3.4 pC/N in size, with the field along (x, y, z) = (0.00, 0.96, 0.27), and the shear in a plane that contains the field. The crystal isn't polar, so an equal pressure on all sides gives no polarisation.", "For comparison, the crystal was relaxed again and calculated wholly in PBEsol, with a U of 3.9 eV on Mn. Its volume there is 1.4% smaller. Its gap on the k-mesh is then 1.42 eV. That gives a largest longitudinal e of 0.17 C/m² and d of 1.6 pC/N. That relaxation, and any run in PBEsol with phonons or Berry phases, count in this record's times, but not in its values."]}, "run_times": {"this_property": ["r²SCAN+U finite-difference Γ-point phonons with their ground state (52 atoms, 3×3×3 k-mesh, spin-polarised): 16 min on 16 vCPUs (AMD EPYC).", "r²SCAN+U single point with Berry-phase polarisation, 32 runs (52 atoms, spin-polarised): from 22 s (3×3×3 k-mesh) to 2.5 min (4×4×4 k-mesh) on 16 vCPUs, summing to 35 min.", "HSE06 single point (52 atoms, 2×2×2 k-mesh, spin-polarised): 75 s on 16 vCPUs (Intel Xeon).", "HSE06 DFPT permittivity and Born charges with their ground state (52 atoms, 2×2×2 k-mesh, further k-points of its own for the field's response, spin-polarised): 8.7 min on 32 vCPUs (Intel Xeon).", "PBEsol+U single point (52 atoms, 16 k-points, spin-polarised): 24 s on 4 vCPUs (AMD EPYC).", "PBEsol+U single point (52 atoms, 4×4×4 k-mesh, spin-polarised): 26 s on 16 vCPUs (AMD EPYC).", "PBEsol+U relaxation (52 atoms, 16 k-points, spin-polarised, 6 steps): 22 s on 16 vCPUs (AMD EPYC).", "PBEsol+U single point with band energies, 2 runs (52 atoms, 4×4×4 k-mesh, spin-polarised): 38 s (bands at 28 k-points) and 57 s (bands at 26 k-points) on 16 vCPUs (AMD EPYC).", "PBEsol+U DFPT Γ-point phonons, permittivity and Born charges with their ground state (52 atoms, 50 k-points, further k-points of its own for the field's response, spin-polarised): 23 min on 16 vCPUs (Intel Xeon).", "PBEsol+U single point with Berry-phase polarisation, 5 runs (52 atoms, 4×4×4 k-mesh, spin-polarised): 45 to 97 s each on 16 vCPUs (Intel Xeon), summing to 4.8 min.", "Together these used 26 vCPU-hours."]}}